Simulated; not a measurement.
{"formula": "K2MnGeSe4", "space_group": "I-42m", "property": "Bader charges", "method": {"name": "r²SCAN+rVV10, with Bader's analysis of the density", "program": "our DFT code", "known_error": "In our tests on over 100 crystals, our DFT code's and VASP's mean charges of an element differed by 0.01 e in the median, and by about 0.3 e at most, in perchlorates, where our DFT code's match a calculation with all the electrons."}, "notes": ["A Bader charge is not an oxidation state: in a salt it's usually smaller, and in an alloy it also counts how the atoms share the space.", "Our own script averages the atoms' charges, and gives any maximum of the density on a bond between two like atoms of a non-metal or metalloid to those atoms.", "The remaining notes are on the crystal's structure and ground state.", "Without a U, the gap in r²SCAN+rVV10 of a compound with moments on an open d shell can be several times too narrow.", "r²SCAN+rVV10 can choose the wrong magnetic order, or give one to a crystal that really has none."], "values": {"mean_charges_e": {"K": 0.8, "Mn": 1.12, "Ge": 1.02, "Se": -0.93}, "mean_basin_volumes_Å3": {"K": 19.8, "Mn": 15.3, "Ge": 15.3, "Se": 34.7}}, "structure": {"cell": {"a": 7.953, "c": 6.614}, "sites": [["K", "4c", 0, 0.5, 0], ["Mn", "2a", 0, 0, 0], ["Ge", "2b", 0, 0, 0.5], ["Se", "8i", 0.1639, 0.1639, 0.2722]], "relaxed_in": "r²SCAN+rVV10", "starting_structure": "a calculated one from the Alexandria database"}, "ground_state": {"method": "r²SCAN+rVV10", "program": "our DFT code", "energy_above_hull_meV_per_atom": 0, "magnetic_order": "antiferromagnetic"}, "run_times": {"this_property": ["Our DFT code, r²SCAN+rVV10 single point with Bader charges (16 atoms, 108 k-points, spin-polarised): 71 s on 16 vCPUs (Intel Xeon)."]}}